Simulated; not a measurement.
{"formula": "BeSeO3·H2O", "space_group": "P2_12_12_1", "property": "phonon spectrum", "method": {"name": "harmonic phonons by finite displacements in r²SCAN", "program": "The DFT code for the forces and phonopy 4.13 for the interpolation, with our own scripts for the force constants and sums", "known_error": "In our tests of r²SCAN on insulators without moments, the highest optical frequency at Γ, without any longitudinal shift, was typically 1.3% from the measured one (91 crystals) and the entropy at 298 K 1.2% (62), with nine in ten within about 6 and 4%, but one soft polar mode was 30% too low."}, "notes": ["The force constants are from frozen waves at 8 distinct wavevectors, on a superlattice that is at least 11 Å across.", "The LO–TO splitting is from Born charges and ε∞ found by perturbation theory with r²SCAN.", "The optical frequencies at Γ are without the shift of the longitudinal modes.", "The sums over the modes are given whether or not the crystal survives to each temperature, and leave out anharmonicity and thermal expansion.", "An instability between the calculated wavevectors could be missed, as could a weak one to a uniform strain.", "The Debye temperature is that of a Debye spectrum with the same mean frequency, and can lie far from the usual one, which rests on the sound waves.", "The dispersion's lines are in the reciprocal axes of the conventional cell, and run from Γ up to the wave that doubles the primitive cell. A point with * is interpolated, which is least sure for the lowest branches, and can make a real mode imaginary. At ζ = 0 the longitudinal modes have their shift for that direction. Only the lowest and the highest modes are listed, and … stands for the rest.", "Wavevectors q are in the reciprocal axes of the conventional cell.", "The remaining notes are on the crystal's structure and ground state.", "The gap in r²SCAN is typically 20 to 30% too narrow, by our tests."], "values": {"has_imaginary_modes": false, "highest_frequency_cm-1": 3409, "optical_frequencies_at_gamma_cm-1": [67, 95, 105, 106, 112, 113, 124, 128, 130, 135, 138, 147, 162, 170, 177, 187, 195, 217, 219, 222, 240, 258, 261, 268, 272, 292, 306, 309, 318, 328, 337, 345, 354, 365, 387, 387, 407, 441, 448, 451, 460, 463, 503, 524, 544, 636, 638, 640, 646, 678, 678, 684, 691, 704, 704, 713, 723, 732, 733, 741, 745, 749, 754, 769, 770, 774, 775, 779, 782, 793, 822, 827, 851, 859, 864, 876, 878, 892, 906, 942, 971, 1694, 1696, 1700, 1702, 3145, 3154, 3163, 3178, 3356, 3363, 3372, 3374], "highest_longitudinal_frequency_at_gamma_cm-1": 3409, "frequencies_at_zone_boundary_cm-1": {"q = (1/2, 0, 1/2)": [56, 56, 59, 59, 88, 88, 89, 89, 112, 112, 120, 120, 152, 152, 156, 156, 180, 180, 184, 184, 228, 228, 234, 234, 268, 268, 269, 269, 302, 302, 314, 314, 327, 327, 349, 349, 369, 369, 392, 392, 448, 448, 450, 450, 501, 501, 518, 518, 640, 640, 644, 644, 685, 685, 688, 688, 716, 716, 719, 719, 727, 727, 739, 739, 749, 749, 770, 770, 772, 772, 804, 804, 821, 821, 824, 824, 867, 867, 888, 888, 902, 902, 966, 966, 1698, 1698, 1701, 1701, 3162, 3162, 3182, 3182, 3364, 3364, 3368, 3368], "q = (0, 1/2, 0)": [58, 58, 69, 69, 94, 94, 106, 106, 126, 126, 130, 130, 148, 148, 166, 166, 179, 179, 199, 199, 208, 208, 227, 227, 249, 249, 265, 265, 275, 275, 329, 329, 338, 338, 351, 351, 365, 365, 415, 415, 442, 442, 464, 464, 486, 486, 535, 535, 640, 640, 654, 654, 678, 678, 684, 684, 697, 697, 723, 723, 740, 740, 756, 756, 762, 762, 767, 767, 770, 770, 786, 786, 830, 830, 841, 841, 867, 867, 885, 885, 915, 915, 949, 949, 1695, 1695, 1706, 1706, 3151, 3151, 3166, 3166, 3366, 3366, 3396, 3396], "q = (0, 0, 1/2)": [59, 59, 65, 65, 94, 94, 101, 101, 116, 116, 126, 126, 138, 138, 164, 164, 175, 175, 194, 194, 220, 220, 228, 228, 233, 233, 273, 273, 307, 307, 320, 320, 340, 340, 351, 351, 372, 372, 392, 392, 435, 435, 459, 459, 496, 496, 533, 533, 638, 638, 641, 641, 683, 683, 690, 690, 708, 708, 726, 726, 733, 733, 748, 748, 760, 760, 763, 763, 778, 778, 787, 787, 819, 819, 855, 855, 865, 865, 886, 886, 913, 913, 964, 964, 1698, 1698, 1700, 1700, 3149, 3149, 3186, 3186, 3360, 3360, 3373, 3373], "q = (0, 1/2, 1/2)": [64, 64, 71, 71, 102, 102, 102, 102, 122, 122, 126, 126, 158, 158, 166, 166, 187, 187, 188, 188, 210, 210, 218, 218, 250, 250, 260, 260, 284, 284, 318, 318, 342, 342, 352, 352, 377, 377, 397, 397, 442, 442, 461, 461, 500, 500, 527, 527, 641, 641, 646, 646, 680, 680, 695, 695, 710, 710, 714, 714, 732, 732, 753, 753, 759, 759, 767, 767, 778, 778, 778, 778, 817, 817, 856, 856, 870, 870, 890, 890, 920, 920, 939, 939, 1697, 1697, 1704, 1704, 3154, 3154, 3170, 3170, 3372, 3372, 3381, 3381], "q = (1/2, 0, 0)": [66, 66, 78, 78, 84, 84, 103, 103, 112, 112, 118, 118, 145, 145, 162, 162, 172, 172, 192, 192, 216, 216, 230, 230, 247, 247, 276, 276, 297, 297, 322, 322, 327, 327, 362, 362, 375, 375, 394, 394, 445, 445, 458, 458, 475, 475, 534, 534, 638, 638, 643, 643, 680, 680, 693, 693, 703, 703, 726, 726, 731, 731, 741, 741, 751, 751, 767, 767, 775, 775, 795, 795, 824, 824, 832, 832, 863, 863, 889, 889, 905, 905, 961, 961, 1695, 1695, 1705, 1705, 3160, 3160, 3188, 3188, 3363, 3363, 3369, 3369], "q = (1/2, 1/2, 0)": [67, 67, 70, 70, 97, 97, 105, 105, 125, 125, 133, 133, 157, 157, 161, 161, 187, 187, 191, 191, 212, 212, 228, 228, 234, 234, 253, 253, 299, 299, 310, 310, 345, 345, 346, 346, 376, 376, 416, 416, 444, 444, 452, 452, 483, 483, 529, 529, 640, 640, 649, 649, 673, 673, 690, 690, 703, 703, 725, 725, 733, 733, 739, 739, 762, 762, 767, 767, 784, 784, 784, 784, 808, 808, 838, 838, 880, 880, 887, 887, 924, 924, 933, 933, 1696, 1696, 1706, 1706, 3160, 3160, 3176, 3176, 3366, 3366, 3384, 3384], "q = (1/2, 1/2, 1/2)": [77, 77, 77, 77, 95, 95, 95, 95, 117, 117, 117, 117, 166, 166, 166, 166, 186, 186, 186, 186, 219, 219, 219, 219, 260, 260, 260, 260, 300, 300, 300, 300, 345, 345, 345, 345, 381, 381, 381, 381, 455, 455, 455, 455, 509, 509, 509, 509, 644, 644, 644, 644, 686, 686, 686, 686, 716, 716, 716, 716, 733, 733, 733, 733, 766, 766, 766, 766, 781, 781, 781, 781, 823, 823, 823, 823, 882, 882, 882, 882, 932, 932, 932, 932, 1700, 1700, 1700, 1700, 3167, 3167, 3167, 3167, 3373, 3373, 3373, 3373]}, "dispersion_cm-1": {"(ζ, 0, 0)": {"ζ = 0": [0, 0, 0, 67, 95, 105, 106, 112, 113, 124, 128, 130, 135, 138, 147, 162, 170, "…", 3205, 3356, 3363, 3372, 3375], "ζ = 1/4*": [36, 50, 51, 71, 87, 96, 104, 108, 116, 120, 126, 127, 136, 146, 154, "…", 3200, 3358, 3364, 3370, 3373], "ζ = 1/2": [66, 66, 78, 78, 84, 84, 103, 103, 113, 113, 118, 118, 145, 145, 162, 162, 172, 172, 192, 192, 216, 216, 230, 230, 247, 247, 276, 276, 297, 297, "…", 1705, 1705, 3160, 3160, 3188, 3188, 3363, 3363, 3369, 3369]}, "(0, ζ, 0)": {"ζ = 0": [0, 0, 0, 67, 95, 105, 106, 113, 113, 124, 128, 130, 135, 138, 147, 162, 170, "…", 3179, 3356, 3372, 3374, 3409], "ζ = 1/4*": [30, 37, 52, 70, 99, 101, 109, 111, 119, 119, 126, 132, 137, 143, 156, "…", 3175, 3360, 3369, 3383, 3405], "ζ = 1/2": [58, 58, 69, 69, 94, 94, 106, 106, 126, 126, 131, 131, 148, 148, 166, 166, 179, 179, 199, 199, 208, 208, 227, 227, 249, 249, 265, 265, 275, 275, "…", 1706, 1706, 3151, 3151, 3166, 3166, 3366, 3366, 3396, 3396]}, "(0, 0, ζ)": {"ζ = 0": [0, 0, 0, 67, 95, 106, 106, 112, 119, 124, 128, 130, 135, 138, 149, 162, 174, "…", 3195, 3356, 3363, 3372, 3374], "ζ = 1/4*": [35, 37, 46, 71, 89, 103, 106, 109, 116, 117, 121, 131, 134, 150, 157, "…", 3193, 3357, 3362, 3372, 3374], "ζ = 1/2": [59, 59, 65, 65, 94, 94, 101, 101, 116, 116, 126, 126, 138, 138, 164, 164, 175, 175, 194, 194, 220, 220, 228, 228, 233, 233, 273, 273, 307, 307, "…", 1700, 1700, 3149, 3149, 3186, 3186, 3360, 3360, 3373, 3373]}}, "density_of_states": {"bin_width_cm-1": 200, "percent_of_modes": [21, 20, 9, 25, 13, 0, 0, 0, 4, 0, 0, 0, 0, 0, 0, 4, 4, 0]}, "mean_frequency_cm-1": 763, "mean_frequency_by_element_cm-1": {"Be": 659, "H": 1670, "Se": 262, "O": 460}, "debye_temperature_of_the_mean_frequency_K": 1463, "widest_gap_cm-1": 1436, "branch_groups": [{"branches": 40, "range_cm-1": [0, 417], "kinetic_energy_percent": {"O": 68, "Se": 24}}, {"branches": 8, "range_cm-1": [435, 550], "kinetic_energy_percent": {"O": 82}}, {"branches": 4, "range_cm-1": [636, 662], "kinetic_energy_percent": {"H": 46, "Be": 26, "O": 21}}, {"branches": 32, "range_cm-1": [673, 987], "kinetic_energy_percent": {"O": 39, "H": 30, "Be": 26}}, {"branches": 4, "range_cm-1": [1694, 1709], "kinetic_energy_percent": {"H": 93}}, {"branches": 4, "range_cm-1": [3145, 3205], "kinetic_energy_percent": {"H": 93}}, {"branches": 4, "range_cm-1": [3356, 3409], "kinetic_energy_percent": {"H": 94}}], "zero_point_energy_meV_per_atom": 141.8, "vibrational_free_energy_meV_per_atom": {"50 K": 142, "100 K": 140, "200 K": 134, "298 K": 122, "600 K": 59, "1000 K": -72}, "vibrational_entropy_J_per_K_mol_atoms": {"50 K": 1.1, "100 K": 3.7, "200 K": 9.1, "298 K": 14.0, "600 K": 25.8, "1000 K": 36.4}, "isochoric_heat_capacity_J_per_K_mol_atoms": {"50 K": 2.3, "100 K": 5.5, "200 K": 10.4, "298 K": 14.1, "600 K": 19.4, "1000 K": 21.8}, "isochoric_specific_heat_at_298_K_J_per_g_K": 0.73, "mean_on_site_force_constant_N_per_m": {"Be": 255, "H": 243, "Se": 575, "O": 350}, "rms_displacement_along_one_axis_at_298_K_Å": {"Be": 0.1, "H": 0.16, "Se": 0.091, "O": 0.117}, "rms_displacement_along_one_axis_at_0_K_Å": {"Be": 0.063, "H": 0.132, "Se": 0.04, "O": 0.064}, "rms_displacement_by_axis_at_298_K_Å": {"Be": {"a": 0.113, "b": 0.093, "c": 0.093}, "H": {"a": 0.171, "b": 0.144, "c": 0.165}, "Se": {"a": 0.091, "b": 0.088, "c": 0.094}, "O": {"a": 0.126, "b": 0.11, "c": 0.114}}}, "structure": {"cell": {"a": 5.593, "b": 7.524, "c": 7.819}, "sites": [["Be", "4a", 0.114, 0.2383, 0.2323], ["H", "4a", 0.1325, 0.5918, 0.5588], ["H", "4a", 0.2269, 0.5381, 0.1845], ["Se", "4a", 0.2077, 0.0842, 0.5764], ["O", "4a", 0.091, 0.0874, 0.0836], ["O", "4a", 0.1614, 0.767, 0.2117], ["O", "4a", 0.21, 0.8302, 0.8841], ["O", "4a", 0.2336, 0.4152, 0.142]], "relaxed_in": "r²SCAN", "starting_structure": "a calculated one from the Materials Project"}, "ground_state": {"method": "r²SCAN", "program": "dft", "energy_above_hull_meV_per_atom": 0, "magnetic_order": "none"}, "notes_on_the_results": {"notes": ["The zone's boundary is listed only where a wave doubles the cell. The softest mode there has 47% of its kinetic energy on Se and 47% on O. O moves furthest."]}, "run_times": {"this_property": ["r²SCAN single point (32 atoms, 32 k-points): 18 s on 4 vCPUs (AMD EPYC).", "r²SCAN single point, 216 runs: from 5 s (32 atoms, 32 k-points) to 19 s (64 atoms, 16 k-points) on 16 vCPUs (AMD EPYC), summing to 45 min.", "r²SCAN DFPT permittivity and Born charges with their ground state (32 atoms, 36 k-points, further k-points of its own for the field's response): 14 s on 16 vCPUs (AMD EPYC).", "phonopy, phonon spectrum and thermal properties from given force constants (32 atoms): 9 s on 4 vCPUs (AMD EPYC).", "phonopy, phonon density of states from given force constants (32 atoms): 5 s on 4 vCPUs (AMD EPYC).", "phonopy, phonon dispersion from given force constants (32 atoms): 3 s on 4 vCPUs (AMD EPYC).", "Together these used 12 vCPU-hours."]}}